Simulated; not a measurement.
{"material": "amorphous Al₇₄Y₁₅Ti₁₁ oxide", "nominal_atomic_percent": {"Al": 28.96, "O": 60.86, "Ti": 4.31, "Y": 5.87}, "how_its_cells_were_made": "The learned potential PET-MAD-S 1.6 cooled 6 melts of about 98 atoms (starting temperature 2900 to 3400 K) at 63 to 75 K/ps, with its pressure corrected to DFT's, to 45% of their starting temperature, and then to 300 K in a few ps. VASP, in r²SCAN+rVV10 without spin, then relaxed each glass's atoms and volume at 0 K. Springs kept the hot anions from pairing. So fast a quench leaves more disorder than a real glass has, and the composition may really crystallise or unmix.", "cell": "Number 3 of 6. One cell's values scatter about the glass's.", "atoms_in_the_cell": {"Al": 29, "O": 61, "Ti": 5, "Y": 5}, "structure": {"method": "A learned potential's quench, last relaxed in r²SCAN+rVV10 by our DFT code.", "cubic_cell_side_angstrom": 10.301, "positions_angstrom": {"Al": [[8.83, 0.59, 1.83], [2.93, 0.88, 7.71], [0.21, 7.54, 6.41], [5.43, 6.8, 6.05], [7.84, 6.25, 8.33], [0.48, 9.79, 4.41], [1.67, 2.0, 9.86], [6.06, 1.94, 1.83], [6.21, 4.77, 0.72], [10.14, 6.95, 3.31], [4.87, 2.54, 9.38], [8.2, 5.06, 2.39], [7.13, 7.55, 2.75], [6.15, 0.19, 3.89], [5.54, 4.3, 3.79], [9.12, 3.2, 10.28], [9.9, 7.26, 0.69], [0.59, 4.5, 4.73], [5.73, 2.22, 6.46], [3.48, 0.23, 3.4], [10.06, 0.86, 7.28], [5.41, 9.54, 7.8], [7.21, 0.73, 9.26], [9.56, 8.7, 8.6], [7.75, 5.4, 5.19], [7.31, 8.62, 0.32], [3.55, 9.01, 5.58], [3.03, 6.23, 3.93], [8.33, 3.33, 7.68]], "O": [[7.01, 6.06, 6.73], [6.43, 5.62, 9.37], [8.7, 10.21, 8.03], [4.38, 6.52, 7.45], [8.9, 4.81, 8.44], [1.81, 3.74, 5.77], [3.65, 4.57, 3.97], [10.25, 0.25, 2.9], [1.24, 5.95, 3.96], [5.14, 3.47, 7.86], [9.75, 5.79, 1.88], [3.65, 1.77, 6.39], [8.37, 6.56, 3.85], [5.93, 5.83, 4.63], [0.75, 8.82, 7.53], [9.46, 4.91, 5.64], [8.93, 7.57, 7.22], [2.16, 9.71, 4.77], [3.62, 9.51, 7.39], [8.43, 7.5, 9.58], [7.61, 4.11, 3.83], [4.03, 6.68, 10.08], [6.99, 8.91, 3.88], [8.44, 8.1, 1.67], [1.26, 1.08, 8.19], [6.69, 5.97, 1.98], [6.01, 1.68, 0.09], [3.08, 9.27, 2.25], [8.12, 2.31, 9.08], [7.91, 4.08, 0.89], [1.35, 6.36, 6.81], [6.9, 0.86, 5.4], [4.66, 4.09, 0.01], [5.66, 3.6, 2.17], [5.86, 0.98, 7.86], [6.32, 9.27, 9.24], [5.0, 0.85, 2.64], [0.9, 6.45, 9.93], [9.6, 2.11, 1.32], [3.77, 7.34, 5.11], [5.88, 8.33, 1.44], [7.23, 3.25, 6.37], [5.16, 2.93, 4.89], [9.7, 2.55, 6.9], [8.03, 10.29, 0.41], [0.1, 8.93, 10.17], [7.47, 1.23, 2.81], [9.78, 0.35, 5.58], [2.52, 1.76, 3.61], [1.5, 0.83, 0.87], [0.46, 3.26, 9.57], [2.84, 8.84, 10.17], [3.34, 1.73, 9.24], [1.95, 3.17, 1.29], [3.41, 6.61, 2.24], [2.76, 4.87, 8.74], [0.72, 7.94, 2.11], [4.61, 10.01, 4.68], [10.14, 8.16, 4.76], [0.13, 3.18, 3.66], [5.93, 8.5, 6.5]], "Ti": [[0.97, 2.15, 2.35], [3.23, 2.91, 4.94], [4.68, 5.16, 8.6], [4.09, 7.95, 1.14], [1.52, 9.31, 1.05]], "Y": [[2.45, 5.2, 0.64], [0.79, 4.48, 7.73], [7.94, 9.13, 5.83], [2.44, 7.38, 8.48], [8.54, 2.32, 4.81]]}}, "density": {"method": "The volume that VASP's r²SCAN+rVV10 gave after the learned potential's quench.", "known_error": "It was 4% from the measured density (root mean square) in 45 oxide glasses and dense films.", "g_per_cm3": 3.71}, "thermal_conductivity": {"method": "Calculated by the harmonic theory of Allen and Feldman, in r²SCAN+rVV10 without spin, by our plane-wave PAW DFT code. That relaxed the cell's atoms again at its volume, to 0.003 eV/Å, and found its force constants by perturbation theory, at 500 eV and Γ. They were interpolated to 4×4×4 wavevectors, with the long-ranged forces of the Born charges. A mode's diffusivity sums its couplings to the others by the heat flux, and we gave that sum's delta function a Gaussian's standard deviation of 1.4 meV, which is four spacings of the lower half of the modes. The modes have Bose–Einstein statistics, and the structure is frozen at every temperature. Anharmonicity, the long free paths of sound waves, any electrons' heat and a film's interfaces are left out.", "known_error": "It usually reads low, and it failed its check on films. For about 55 bulk oxide glasses at room temperature, it gave a median 0.8 of the measured value, and 0.65 to 1.1 for eight in ten. About a quarter of those were measured as diffusivities, which we multiplied by our own heat capacities. For 19 oxide and nitride films the median was 0.8 too, but that range was 0.5 to 1.6, and it predicted the changes between one laboratory's films no better than assuming none. In–Zn and In–Ga–Zn oxides read 0.45 to 0.75, and no oxide of Hf or Zr could be checked. Other temperatures are nearly unchecked, and the cold values can be much lower still, as Si₃N₄'s was at 100 K.", "at_300_k_w_per_m_k": 1.41, "along_x_y_and_z_at_300_k_w_per_m_k": [1.32, 1.33, 1.57], "by_temperature_w_per_m_k": {"100 K": 0.541, "150 K": 0.855, "200 K": 1.1, "250 K": 1.28, "300 K": 1.41, "400 K": 1.57, "500 K": 1.67, "600 K": 1.72}}, "dielectric_response": {"method": "Perturbation theory in r²SCAN+rVV10 by our DFT code, on a shifted 2×2×2 mesh, with the ions' part from the harmonic modes at Γ. One soft mode can dominate that part in a cell.", "known_error": "These weren't themselves checked against measurements. In 356 oxide cells both constants were a median 2% above those of a method in VASP, whose static constant erred by about 25% against measured oxides. That one was 1.6 to 1.8 times too high for five of nine films with much La or Zr, and only 0.4 to 0.6 of the four highest measured constants, those of Nb₂O₅, SrTa₂O₆, LaLuO₃ and a bismuth borate.", "electronic_dielectric_constant": 3.37, "static_dielectric_constant": 13.0, "mean_born_charges_e": {"Al": 2.9, "O": -2.04, "Ti": 4.35, "Y": 3.7}}, "run_times": ["r²SCAN+rVV10 relaxation, perturbation theory with a field and Allen–Feldman sums in our DFT code (100 atoms): 351 s on 16 vCPUs (AMD EPYC)."]}